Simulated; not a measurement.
{"formula": "Sr3AlP3", "space_group": "Cmce", "property": "point defect", "of": {"defect": "Al on P's site", "site": ["P", "8f", 0, 0.2075, 0.4003]}, "method": {"name": "r²SCAN+rVV10 supercell at one k-point, searched from several starting structures in PBEsol, corrected for its size, and set against HSE06's band edges", "program": "VASP 6.6.1, with our DFT code for the band edges and the permittivity, and pydefect 0.10.1 for the correction"}, "notes": ["Charges from +4 to −2 were calculated, in a supercell of 56 atoms whose images lie 9.9 Å apart. There, at one mean-value k-point, away from Γ, VASP relaxed 27 defect structures with PBEsol, and then, with r²SCAN+rVV10, the best at each charge that the defect held. A relaxation stops, often at its first step in the second functional, once it is predicted to gain under 4 meV more in the first or 8 meV in the second, and that gain is counted. One that runs out of steps may have up to 50 meV left. The size correction (after Kumagai and Oba) uses a static permittivity of 14.5 to 16.3 by axis. Of two sites it is on the one that is lowest at a charge of −2, by 0.22 eV in PBEsol. Its other charges were started only there, and on another site its levels may differ.", "The remaining notes are on the crystal's structure and ground state.", "The gap in r²SCAN+rVV10 is typically 20 to 30% too narrow, by our tests."], "caution": "Some of these results are doubtful; see the notes after them.", "structure": {"cell": {"a": 18.642, "b": 6.435, "c": 12.372}, "sites": [["Sr", "8f", 0, 0.1688, 0.1529], ["Sr", "16g", 0.1772, 0.1848, 0.8684], ["Al", "8d", 0.4159, 0, 0], ["P", "8f", 0, 0.2075, 0.4003], ["P", "16g", 0.1576, 0.2004, 0.6189]], "relaxed_in": "r²SCAN+rVV10", "starting_structure": "a calculated one from the Alexandria database"}, "values": {"host_band_gap_eV": 1.79, "stable_charges": null, "transition_levels": [{"charges": "+4/+3", "above_valence_band_eV": 0.09, "below_conduction_band_eV": 1.71}, {"charges": "+3/+2", "above_valence_band_eV": null, "below_conduction_band_eV": null}, {"charges": "+2/+1", "above_valence_band_eV": null, "below_conduction_band_eV": null}, {"charges": "+1/0", "above_valence_band_eV": 0.76, "below_conduction_band_eV": 1.04}, {"charges": "0/-1", "above_valence_band_eV": 1.23, "below_conduction_band_eV": 0.56}], "formation_energy_with_fermi_level_at_valence_band_top_eV": {"+4": -0.01, "+3": 0.07, "+2": null, "+1": 1.29, "0": 2.04, "-1": 3.27, "-2": 5.37}, "formation_energy_with_fermi_level_in_mid_gap_eV": null, "growth_for_these_energies": {"favours_the_defect": "most", "chemical_potentials_from_elements_at_0_K_eV": {"Al": -0.18, "P": -2.31}, "in_equilibrium_with": ["solid Sr₃P₂ from the Materials Project", "solid SrAl₄ from the Materials Project"]}, "opposite_growth": {"chemical_potentials_from_elements_at_0_K_eV": {"Al": -1.29, "P": -0.61}, "in_equilibrium_with": ["solid Sr₃Al₂P₄ from the Materials Project", "solid SrP from the Materials Project"], "adds_to_formation_energy_eV": 2.81}, "unpaired_electrons": {"+4": 0, "+3": 1, "+2": 0, "+1": null, "0": null, "-1": 1}}, "ground_state": {"method": "r²SCAN+rVV10", "program": "our DFT code", "energy_above_hull_meV_per_atom": 0, "magnetic_order": "none"}, "notes_on_the_results": {"notes": ["Aligned by the mean electrostatic potential, HSE06's valence-band top lies 0.29 eV below r²SCAN+rVV10's, and its conduction-band bottom 0.12 eV above r²SCAN+rVV10's, whose gap is 1.39 eV with the supercell's settings. Unless it is said below, a deep level stays put while those edges move, so its depth changes by that edge's shift.", "At a charge of −1, with one unpaired electron and 35% of the atoms' spin on one Al, it has 2 Al at 2.55 Å and 6 Sr at 3.12 to 3.61 Å, where P had 2 Al at 2.40 Å and 6 Sr at 3.04 to 3.53 Å. At a charge of 0, with two unpaired electrons and 31% of the atoms' spin on one Al, it has 2 Al at 2.60 Å and 6 Sr at 3.14 to 3.63 Å, where P had 2 Al at 2.40 Å and 6 Sr at 3.04 to 3.53 Å. At a charge of +1, with one unpaired electron and 57% of the atoms' spin on one Al and two P, it has 2 Al at 2.62 Å and 5 Sr at 3.15 to 3.40 Å, where P had 2 Al at 2.40 Å and 5 Sr at 3.04 to 3.40 Å. At a charge of +3, with one unpaired electron and 35% of the atoms' spin on one Al, it has 2 P at 2.41 Å, 1 Al at 2.60 Å and 2 Sr at 2.99 to 3.06 Å, where P had 2 Al at 2.40 Å and 5 Sr at 3.04 to 3.40 Å (of which 3 Sr are now 3.79 to 5.28 Å away and 1 Al is now 4.28 Å away), and lies 2.2 Å off the site, and one Sr atom has moved 0.8 Å away from the defect's site. At a charge of +4, it has 2 P at 2.32 Å, 1 Al at 2.65 Å and 2 Sr at 3.08 Å, where P had 2 Al at 2.40 Å and 5 Sr at 3.04 to 3.40 Å (of which 3 Sr are now 3.97 to 5.52 Å away and 1 Al is now 4.52 Å away), and lies 2.4 Å off the site, and one Sr atom has moved 0.9 Å away from the defect's site.", "The following capture's numbers are only for information, and aren't settled, since the energy of one of its two charges isn't. At a charge of +3 the defect can capture an electron from the conduction-band bottom, which frees 1.00 eV. The atoms then move, by 2.8 amu^½ Å in mass-weighted distance, and give 0.37 eV to phonons, so the emission peaks at 0.64 eV. Of that relaxation, 0.16 eV is the correction for the cell's size, mostly for the ions' polarisation beyond it. The motion and its forces are only those within the cell. By the forces that set off that motion, the phonons' mean energy is 28 meV, and so the Huang–Rhys factor is 13. That makes the band 0.24 eV wide at half its height in the cold, and 0.34 eV at 300 K. The two states' parabolas cross 0.28 eV up, which is the classical barrier to capture without light. Any error in HSE06's gap passes into these energies. This capture is at the level (+3/+2), 0.79 eV above the valence-band top and 1.00 eV below the conduction-band bottom. That isn't among the levels above, since the state at a charge of +2 misses being stable by 0.18 eV where it comes nearest. In that state, it has 2 P at 2.50 Å, 1 Al at 2.56 Å and 2 Sr at 2.96 to 3.12 Å, where P had 2 Al at 2.40 Å and 5 Sr at 3.04 to 3.40 Å (of which 3 Sr are now 3.56 to 5.06 Å away and 1 Al is now 4.05 Å away), and lies 2.0 Å off the site, and 2 Sr atoms have moved 0.6 to 0.8 Å away from the defect's site.", "The spin isn't settled, since with three unpaired electrons the charge of +1 lies only about 0.04 eV higher than with one; and with no unpaired electrons the charge of 0 lies only about 0.12 eV higher than with two. That near the valence-band top, and at so high a charge, (+4/+3) may not lie in the gap at all, given the error of the correction for the cell's size.", "The closed shell at a charge of +2 came out unstable beside a stable open one, from whose structure it wasn't started. So a lower form or spin of it may have been missed, and its energy and levels aren't settled. That charge may be the lowest in mid-gap, so the energy there isn't settled.", "These numbers aren't settled, and are only for information. The charges that came out stable are +4, +3, +1, 0 and −1. With the Fermi level at the valence-band top, the formation energy came out at 0.86 eV at a charge of +2. Counted from the valence-band top, the runs put the level (+3/+1) at 0.61 eV. In mid-gap the formation energy came out at 2.04 eV.", "The size correction reaches 1.8 eV, so the energy at a charge of +4 is less sure. The level (+4/+3) lies inside r²SCAN's own valence band, and would leave the gap if it moved with that edge to HSE06's. No charge more positive than +4 was calculated, though it may reach one, so a level may be missing, and the formation energy too high. Each charge's spin was chosen at a k-point that splits degenerate levels, and in PBEsol unless another came close there, so a higher one may be the true one. At a charge of +3 and +4 it has moved so far that it is really an interstitial beside a vacancy. Only the nearest neighbours are listed, so longer bonds may be left out.", "The remaining notes are on the crystal's structure and ground state.", "Learned potentials relaxed some other structures of this formula and put them higher, and DFT didn't calculate them, so one may still be lower."], "on_the_method": {"known_error": "This sort of defect wasn't checked systematically, but donors' levels deeper than 0.1 eV were 0.4 eV from measured ones on average, and anion vacancies' 0.6 eV; formation energies were 0.5 eV off for Schottky and Frenkel pairs, nearly all in halides, and a like calculation of neutral oxygen vacancies was 0.8 eV off."}}, "run_times": {"this_property": ["Our DFT code, r²SCAN single point (28 atoms, 12 k-points): 15 s on 4 vCPUs (AMD EPYC).", "Our DFT code, r²SCAN single point (28 atoms, 48 k-points): 19 s on 16 vCPUs (AMD EPYC).", "Our DFT code, r²SCAN single point with band energies (28 atoms, 12 k-points, bands at 31 k-points): 17 s on 16 vCPUs (AMD EPYC).", "Our DFT code, r²SCAN single point with band energies (28 atoms, 12 k-points, bands at 4 k-points): 19 s on 4 vCPUs (AMD EPYC).", "Our DFT code, HSE06 single point (28 atoms, 12 k-points): 90 s on 32 vCPUs (AMD EPYC).", "Our DFT code, r²SCAN single point with band energies (28 atoms, 45 k-points, bands at 4 k-points): 10 s on 16 vCPUs (AMD EPYC).", "Our DFT code, r²SCAN DFPT Γ-point phonons, permittivity and Born charges with their ground state (28 atoms, 45 k-points, further k-points of its own for the field's response): 3.6 min on 16 vCPUs (AMD EPYC).", "pydefect, finite-size charge corrections, 32 runs: 2 to 4 s each on 4 vCPUs (AMD EPYC), summing to 88 s.", "Its runs, timed or not, include those on the perfect crystal, and any on an element, but not those behind its hull of competing phases."]}}